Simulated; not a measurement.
{"film": "amorphous In–Ga oxide (In:Ga = 1:2)", "defect": "one added H", "method": "Plane-wave PAW DFT in VASP 6.6.1, with the potentials In_d, Ga_d_GW, Zn, O and H, at 450 eV, in a periodic amorphous cell of about 72 metal atoms, made self-consistent at the one k-point (¼, ¼, ¼). Each run begins with a rough one in PBEsol, which in a charged cell gives a BRMIX warning, as it starts from neutral atoms. Every run is a single point at a structure that r²SCAN relaxed in our DFT code, in a cell that a learned potential had quenched. A defect's structure is a minimum from a search about one site. It needn't be the lowest there, nor its charge the stable one. The cell has one defect for about 100 O, and a uniform background cancels any charge. Its O are matched to the perfect film's by the least movement, which also names any vacant site, and a distance from the defect is from the nearest of that site and its H. r²SCAN and LAK are meta-GGAs, and HSE06 is a screened hybrid. A shift is a core electron's binding energy, as XPS sees it, less its element's mean in the perfect cell. An initial-state shift has no hole, and is that of the depth of r²SCAN's 1s level, for the metals too. A shift with the hole comes from the cost in total energy of taking an electron from one atom's O 1s, In 3d, Ga 2p or Zn 2p shell and out of the cell, while the valence electrons relax, without spin, and the atoms and the other core electrons are held. That cost less the 1s level's depth is set against its mean over eight O, or two atoms of that metal, drawn at random from the perfect cell, and the difference is added to the initial-state shift. A defect's cell is aligned with the perfect one on the levels of the half of the atoms that lie furthest from the defect. The atoms described are any hydroxyl's O, the nearest metal to any H on metal and, where electrons are trapped, the nearby metal or pair of metals whose spheres gain most s electrons in r²SCAN. Beside an H, those must also match the metals that hold the electrons in our DFT code. If that leaves no O or no metal, the most changed one is added, which is that within 4 Å whose 1s level the defect moves most, up or down. In, Ga and Zn count as bonded to O within 2.65, 2.35 and 2.5 Å, and to H within 2.45, 2.2 and 2.25, and H to O within 1.3.", "film's_making": "The film is modelled by 8 cubic, periodic and stoichiometric cells of 180 atoms, with no surface and no hydrogen of their own. A learned potential cooled each from a melt, at 10 K/ps from 1,900 to 700 K, at no pressure. r²SCAN relaxed the cells to zero pressure, though a cube keeps a shear stress of about 1 GPa, and aged them: it put a vacancy (neutral, and +2) or a proton at each O, or a hydride beside each metal atom, relaxed, undid that and relaxed again, and kept any form that was over 0.04 eV lower with no O–O or metal–metal bond. A wider search can still find lower ones. A sputtered or ALD film isn't made so, and its structure may differ.", "known_errors": "An initial-state shift can have the wrong sign beside a defect: in our first 450 or so defects, r²SCAN's hole added 0.4 to 1.0 eV at a hydroxyl, and took 0.3 to 1.0 eV from a metal with trapped electrons, 0.2 ± 0.1 from a hydride's metal and 0.1 ± 0.2 from an O beside a vacancy. Beside a charged defect that was alone, with no free carriers, the shifts would be roughly 0.2 eV higher for each positive charge and lower for each negative one, which can be 100% of them, and that isn't added. The few drawn atoms leave the zero of the shifts with a hole unsure by about 0.04 eV, or 8% of a shift of 0.5 eV. In five defects' cells, a cutoff of 600 eV or four k-points moved r²SCAN's shifts by at most 0.01 eV, or 2% of their mean size. Between gases, such shifts were within about 5% of those of PySCF with all electrons, though each metal had only two or three gases. No larger cell was tried, and no second code has repeated a film.", "lab_check": "Against hydroxyls' measured O 1s shifts in eight crystalline hydroxides and oxyhydroxides, r²SCAN's were 14% (0.16 eV) off on average, mostly too small, which passes our bar of 25%. LAK's and HSE06's were 12% off. In amorphous InGaZnO₄, ZnGa₂O₄ and ZnAl₂O₄, seven separations of O 1s from a metal's line, less the same in that metal's own oxide, were 92% (0.23 eV) off in r²SCAN, which misses that bar, though the sources themselves scatter by 0.1 to 0.3 eV. The shifts of metal–metal bonds in GaSe and InSe had the right sign and were 33% too small, but are too few for a test. No shift at a vacancy or a hydride was checked.", "series": "XPS shifts: added H atoms in amorphous In–Ga oxide (In:Ga = 1:2)", "cell": {"name": "cell 4, site 100", "atoms_with_no_defect": "In24 Ga48 O108", "side_Å": 13.1, "film's_density_g/cm³": 5.82}, "charge": "−1", "hydrogen_is": "a hydroxyl", "atoms_within_4_Å_of_the_defect_or_described_below,_by_their_numbers_in_this_cell,_xyz_in_Å": "H 180: 0.00 0.00 0.00; O 174: -0.79 -0.18 -0.57; O 154: 1.26 0.44 0.82; Ga 60: -1.94 1.36 -0.59; Ga 38: -0.23 -1.99 -1.54; O 103: 1.66 -1.39 -1.42; Ga 67: 0.59 -0.02 2.53; Ga 39: 2.56 -0.47 -0.11; O 146: -1.14 -0.40 2.42; In 4: -2.33 -1.20 0.98; O 100: -0.94 -2.65 0.04; In 21: 0.77 2.56 1.04; O 151: -1.35 2.52 0.70; In 8: 0.45 1.79 -2.68; O 165: -3.35 0.35 -0.09; O 112: -1.68 1.83 -2.30; O 90: -0.94 -1.18 -3.10; O 108: 0.92 3.26 -0.99; Ga 63: 1.77 -0.42 -3.08; O 156: 1.26 1.71 3.03; O 130: 1.51 -1.51 3.21; O 169: 3.87 0.74 -0.59", "about_this_form": ["Its H is bonded as at charge +1, and metals nearby trap the two further electrons. Except in Ga-rich films with no In, such forms nearly always lie over their site's form at +1 in HSE06, even with the Fermi level at the conduction edge.", "The film doesn't go back once this defect is undone, so its changes include a lasting rearrangement."], "atoms": [{"line": "O 1s of atom 174", "is": "a hydroxyl's O", "neighbours_(and_how_many_O_each_metal_has)": "Ga at 1.92 Å (4 O), Ga at 2.13 Å (5 O), In at 2.42 Å (6 O); H at 0.991 Å", "from_the_defect_Å": 0.99, "in_the_perfect_film": "Ga at 1.86 Å (4 O), In at 2.09 Å (5 O), Ga at 2.12 Å (5 O), In at 2.26 Å (6 O)", "moved_from_there_Å": 3.14, "initial-state_shift_in_r²SCAN_eV": -0.1, "of_which_the_change_from_the_perfect_film_eV": 0.1, "shift_with_the_hole_eV": {"r²SCAN": 0.46, "LAK": 0.56, "HSE06": 0.42}}, {"line": "In 3d of atom 8", "is": "a metal with a share of the trapped electrons", "neighbours": "O at 2.17, 2.29, 2.31 and 2.34 Å; nearest metal Ga at 2.60 Å", "from_the_defect_Å": 3.25, "in_the_perfect_film": "O at 2.07, 2.09, 2.15, 2.20 and 2.23 Å; nearest metal Ga at 3.18 Å", "moved_from_there_Å": 0.38, "s_electrons_gained_in_r²SCAN": 0.16, "initial-state_shift_in_r²SCAN_eV": 0.25, "of_which_the_change_from_the_perfect_film_eV": 0.2, "shift_with_the_hole_eV": {"r²SCAN": -0.25, "LAK": -0.22, "HSE06": -0.28}}, {"line": "Ga 2p of atom 63", "is": "a metal with a share of the trapped electrons", "neighbours": "O at 1.84, 1.92 and 1.93 Å; nearest metal In at 2.60 Å", "from_the_defect_Å": 3.58, "in_the_perfect_film": "O at 1.80, 1.86, 1.90 and 1.92 Å; nearest metal Ga at 2.80 Å", "moved_from_there_Å": 0.46, "s_electrons_gained_in_r²SCAN": 0.09, "initial-state_shift_in_r²SCAN_eV": -0.07, "of_which_the_change_from_the_perfect_film_eV": -0.22, "shift_with_the_hole_eV": {"r²SCAN": -0.63, "LAK": -0.66, "HSE06": -0.64}}], "other_atoms_within_4_Å": {"columns": "the atom (and its neighbours), its distance from the defect in Å, its initial-state shift in r²SCAN, and the change in that from the perfect film, in eV", "rows": ["O 154 (InGa2) 1.56 0.30 0.08", "Ga 60 (4 O) 2.44 -0.61 -0.19", "Ga 38 (5 O, was 4 O) 2.53 -0.44 -0.17", "O 103 (Ga3) 2.59 0.07 0.03", "Ga 67 (4 O) 2.60 -0.04 0.02", "Ga 39 (4 O, was 5 O) 2.61 0.14 0.04", "O 146 (InGa) 2.70 -1.29 -0.33", "In 4 (6 O, was 5 O) 2.80 -0.36 -0.14", "O 100 (In2Ga) 2.81 -0.31 -0.55", "In 21 (6 O) 2.87 0.18 0.01", "O 151 (In2Ga) 2.94 -0.18 -0.13", "O 165 (In2Ga) 3.37 -0.58 -0.34", "O 112 (In2Ga) 3.39 -0.56 -0.10", "O 90 (InGa2) 3.45 -0.84 -0.17", "O 108 (In4) 3.53 -0.14 -0.08", "O 156 (In2Ga2) 3.70 0.32 -0.02", "O 130 (Ga3) 3.86 0.67 -0.11", "O 169 (In2Ga, was In2Ga2) 3.98 -0.12 -0.36"]}, "initial-state_shifts_in_r²SCAN_of_the_cell's_107_O_other_than_a_hydroxyl's": {"mean_change_from_the_perfect_film_of_the_12_within_4_Å_eV": -0.17, "greatest_eV": {"here": 0.91, "at_the_same_sites_in_the_perfect_film": 0.87}, "number_over_+0.8_eV": {"here": 2, "at_the_same_sites_in_the_perfect_film": 2}}, "rough_addition_to_the_shifts_beside_the_defect_if_it_were_alone,_with_no_background_or_free_carriers,_as_a_point_charge_in_the_film's_calculated_static_permittivity_eV": -0.2, "mean_seconds_for_one_hole_on_16_vCPUs,_with_the_last_two_starting_from_r²SCAN's_orbitals": {"the start in PBEsol": 244, "r²SCAN": 421, "LAK": 532, "HSE06": 2796}, "run_times": ["r²SCAN ground state, with core levels and field gradients, in VASP, 2 runs (180 to 181 atoms): 637 to 738 s each on 16 vCPUs (AMD EPYC).", "single points with a core hole in r²SCAN, then LAK, then HSE06, in VASP, 3 runs (181 atoms): 3,599 to 4,427 s each on 16 vCPUs (AMD EPYC, Intel Xeon).", "LAK ground state, with core levels and field gradients, in VASP (181 atoms): 926 s on 16 vCPUs (AMD EPYC).", "HSE06 ground state, with core levels and field gradients, in VASP (181 atoms): 3,390 s on 16 vCPUs (AMD EPYC)."]}